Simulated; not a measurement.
{"formula": "Ga2(SeO3)3", "space_group": "P6_3/m", "property": "lattice thermal conductivity", "of": {"temperature_K": 600}, "method": {"name": "the phonons' Boltzmann equation with three-phonon, four-phonon and isotope scattering, and wave-like tunnelling between branches, on forces from r²SCAN", "program": "The DFT code, phono3py 4.13 and FourPhonon 1.3, with our own scripts for the force constants", "known_error": "In our test of r²SCAN near 300 K on 7 crystals with such strongly damped phonons, it was typically a factor of 1.4 from the measured value, and mostly too low."}, "notes": ["The crystal is taken as perfectly ordered, and any mixing of its elements on one kind of site, as in a solid solution, would usually lower the conductivity, and greatly if their masses differ widely.", "The conductivity is a mean over directions, for the perfect lattice as it is at 0 K, whether or not that survives to this temperature.", "The force constants were fitted to the forces in 50 randomly displaced supercells, with Born charges found by perturbation theory with r²SCAN.", "The strongest bonds set the cubic forces' share, which says little of a loosely held atom.", "The carriers' medians are weighted by the heat that each mode carries, and that of the free path needn't be the product of the other two. These medians follow whichever modes still carry the heat, so more scattering can raise them.", "Branches are counted from the lowest at each wavevector.", "The phonons' mesh has 175 wavevectors, and a listed mode's share of the heat is that of all its equivalent wavevectors together. The modes nearest Γ also stand for the longer waves that the mesh misses, so their shares, and those of the lowest frequencies, depend on the mesh.", "Tunnelling between branches is in the conductivity, and is left out of the shares of the heat and of the medians.", "An element's sites are numbered in the order in which the structure lists them.", "Wavevectors q are in the reciprocal axes of the conventional cell.", "The remaining notes are on the crystal's structure and ground state.", "The gap in r²SCAN is typically 20 to 30% too narrow, by our tests."], "caution": "Some of these results are doubtful; see the notes after them.", "values": {"conductivity_W_per_m_K": 2.7, "conductivity_by_axis_W_per_m_K": {"a": 2.1, "b": 2.1, "c": 3.7}, "isotopically_pure_conductivity_W_per_m_K": 2.7, "conductivity_in_100_nm_grains_W_per_m_K": 2.0, "conductivity_by_axis_within_one_100_nm_grain_W_per_m_K": {"a": 1.5, "b": 1.5, "c": 2.9}, "frequency_below_which_heat_is_carried_in_100_nm_grains_cm-1": {"50%": 51, "90%": 166}, "percent_of_heat_by_the_lowest_three_branches_in_100_nm_grains": 74, "lattice_thermal_diffusivity_mm2_per_s": 1.2, "isochoric_heat_capacity_MJ_per_m3_K": 2.14, "heat_carriers": {"median_free_path_nm": 29, "median_speed_km_per_s": 2.8, "median_lifetime_ps": 9.0, "percent_of_heat_capacity_that_carries_half_the_heat": 0.51}, "frequency_below_which_heat_is_carried_cm-1": {"50%": 41, "90%": 121}, "percent_of_heat_by_frequency_cm-1": {"0 to 20": 6, "20 to 40": 34, "40 to 60": 29, "60 to 80": 10, "80 to 100": 5, "100 to 120": 4, "120 to 140": 2, "140 to 160": 1, "160 to 180": 1, "180 to 200": 1, "over 200": 5}, "percent_of_heat_by_branch": {"1": 24, "2": 25, "3": 33, "4": 2, "5": 1, "6": 1, "7 to 84": 14}, "modes_that_carry_the_most_heat": [{"branch": 2, "at": "q = (1/5, 0, 1/7)", "equivalent_wavevectors": 12, "frequency_cm-1": 34, "speed_km_per_s": 3.1, "lifetime_ps": 30, "percent_of_heat": 11.8}, {"branch": 3, "at": "q = (1/5, 0, 0)", "equivalent_wavevectors": 6, "frequency_cm-1": 39, "speed_km_per_s": 4.3, "lifetime_ps": 22, "percent_of_heat": 10.6}, {"branch": 3, "at": "q = (0, 0, 1/7)", "equivalent_wavevectors": 2, "frequency_cm-1": 41, "speed_km_per_s": 6.2, "lifetime_ps": 33, "percent_of_heat": 8.0}, {"branch": 3, "at": "q = (1/5, 0, 1/7)", "equivalent_wavevectors": 12, "frequency_cm-1": 52, "speed_km_per_s": 4.8, "lifetime_ps": 6.1, "percent_of_heat": 5.8}, {"branch": 1, "at": "q = (1/5, 0, 0)", "equivalent_wavevectors": 6, "frequency_cm-1": 16, "speed_km_per_s": 1.5, "lifetime_ps": 76, "percent_of_heat": 4.2}, {"branch": 1, "at": "q = (1/5, 0, 1/7)", "equivalent_wavevectors": 12, "frequency_cm-1": 24, "speed_km_per_s": 2.3, "lifetime_ps": 15, "percent_of_heat": 3.5}, {"branch": 1, "at": "q = (1/5, 1/5, 0)", "equivalent_wavevectors": 6, "frequency_cm-1": 32, "speed_km_per_s": 2.2, "lifetime_ps": 26, "percent_of_heat": 2.3}, {"branch": 2, "at": "q = (1/5, 0, 0)", "equivalent_wavevectors": 6, "frequency_cm-1": 24, "speed_km_per_s": 2.6, "lifetime_ps": 11, "percent_of_heat": 2.0}], "heat_capacity_weighted_anharmonic_linewidth_percent_of_frequency": 4.7, "cubic_forces_at_classical_thermal_displacements_percent_of_harmonic": 20, "four_phonon_percent_of_heat_carrying_phonons_scattering": 13, "tunnelling_percent_of_conductivity": 18}, "structure": {"cell": {"a": 8.782, "c": 7.409}, "sites": [["Ga", "4f", "1/3", "2/3", 0.0577], ["Se", "6h", 0.513, 0.0477, 0.25], ["O", "6h", 0.1598, 0.6569, 0.25], ["O", "12i", 0.141, 0.4824, 0.576]], "relaxed_in": "r²SCAN", "starting_structure": "a guess, made by putting other elements into another crystal's structure, and relaxing or resizing it with learned potentials"}, "ground_state": {"method": "r²SCAN", "program": "dft", "energy_above_hull_meV_per_atom": 0, "magnetic_order": "none"}, "notes_on_the_results": {"notes": ["The conductivity would be 12% higher without four-phonon scattering, and unchanged in the relaxation-time approximation.", "Our own correction for the longest sound waves, which phono3py's mesh samples poorly, gives 15% of the conductivity.", "The grains' walls are taken to scatter every phonon. The conductivity in grains includes 0.47 W/(m K) of tunnelling, which was calculated again with the walls' scattering added to the modes' widths. The values by axis within one grain include tunnelling.", "Tunnelling isn't calculated again for the mean values without four-phonon scattering and with one isotope of each element, but is held at 0.47 W/(m K).", "By the fitted force constants, the lowest optical mode at Γ is 81 cm⁻¹, moving the atoms mostly perpendicular to c, with 69% of its kinetic energy on Se and 30% on O (22% on O2); and the lowest mode of the waves that double the cell, at M, is 25 cm⁻¹, moving the atoms mostly perpendicular to c, with 44% of its kinetic energy on Se, 28% on Ga and 28% on O (18% on O2). Under 40 cm⁻¹ the fit can be off by tens of cm⁻¹, and can hide a weak instability. A mode can be low because its atoms are heavy, so these shares needn't show which atom is held most loosely.", "At 600 K its phonons are strongly damped. Heat then also shifts their frequencies, which is left out, and can change the value by a third or more.", "A separate calculation of its harmonic spectrum, by frozen waves, found no imaginary mode at its own wavevectors."]}, "run_times": {"this_property": ["Drawing of randomly displaced supercells: 3 s on 4 vCPUs (AMD EPYC).", "r²SCAN single point, 54 runs: from 10 s (84 atoms, 4 k-points) to 46 s (112 atoms, 4 k-points) on 16 vCPUs, summing to 22 min.", "r²SCAN DFPT permittivity and Born charges with their ground state (28 atoms, 3×3×3 k-mesh, further k-points of its own for the field's response): 26 s on 16 vCPUs (AMD EPYC).", "phono3py and FourPhonon, phonon Boltzmann transport with three-phonon scattering and randomly sampled four-phonon processes, after a fit of force constants to given forces (28 atoms, 175 three-phonon q-points): 2.7 min on 16 vCPUs (Intel Xeon).", "Together these used 6.6 vCPU-hours."]}}